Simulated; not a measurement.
{"subject": "Diffusion of one Co adatom on Mo(110) with Ta in a quarter of its top layer", "series": ["Adatoms on Mo(110) with Ta in a quarter of its top layer, in which the adatom changes", "Co adatoms on Mo(110), with a solute in a quarter of its top layer, in which the solute changes"], "substrate": "The cell has Mo₆₀Ta₄ and one adatom, in 10.89 × 10.89 Å at 109°, and is 22.2 Å high. It was cut from the bcc crystal (a = 3.143 Å in r²SCAN+rVV10), with close-packed rows along x, and its lowest 32 atoms are held. The added element's arrangement is a chosen model, p(2×2), and wasn't compared with others, such as mixed, clustered or misfitted ones. The clean slab was relaxed in each semilocal method, also from one random shake, which found nothing lower by over 0.02 eV. No other reconstruction was tried, whatever the real face does.", "method": {"r²SCAN+rVV10": "Plane-wave PAW in the DFT code, with a cutoff of 510 eV (the middle of a smooth one), 3 × 3 k-points centred on Γ, Gaussian smearing of 0.15 eV extrapolated to zero, and a dipole correction. Spin is collinear, with a free moment. Each site and saddle is converged to 0.03 eV/Å on DFT's own forces, and each saddle's DFT curvature along its path is negative or nearly zero, unless a doubt says otherwise. Forces had an SCF tolerance of 1e-6 eV an atom, which is looser than the default. Each energy had the default, and the program's search for lower electronic states.", "PBEsol": "Converged in the same way at its own lattice constant (-0.4%), with a cutoff of 420 eV. Its points began at r²SCAN+rVV10's, and it had no search of its own for other sites or paths.", "RPBE": "Converged in the same way at its own lattice constant (+1.0%), with a cutoff of 420 eV. Its points began at r²SCAN+rVV10's, and it had no search of its own for other sites or paths.", "search": "The learned potential PET-OMat-S v1.0.0, corrected to this case's 19 r²SCAN+rVV10 points, proposed the structures. From 14 unlike places it found 2 sites and traced 4 paths between sites, and 6 exchanges with one surface atom, of which DFT followed the lowest if it came within about 0.6 eV of the hops. Every energy here is DFT's, but which sites a saddle joins, and the stability of each point in other directions, rest on that corrected potential. An exchange that DFT didn't follow can still end far below the adatom's lowest site.", "left_out": "The energies have no zero-point or thermal part, and no spin–orbit coupling. The cell is neutral, and the surface has no defects but those named."}, "known_errors": ["No measurement on a strained, capped, alloyed or partly covered metal was compared. Against 87 measured barriers on flat faces, mostly of metals, r²SCAN+rVV10's median error is 26% (0.08 eV), more often too high than too low, which misses our mark of 20%. Between cases that share an adatom or a substrate and differ by over 0.1 eV, it has the right order in 169 of 186 pairs, with a mean error of 47% of the mean difference. The measurements have errors too, and those of different laboratories sometimes differ severalfold. On the 67 that all three have, the median errors are 25% in r²SCAN+rVV10, 26% in PBEsol and 19% in RPBE.", "Against 26 measured adsorption energies of metal atoms, nearly all on metals, r²SCAN+rVV10's median error is 26% (0.53 eV; always guessing the measured median gives 15%), and it binds too strongly in 21. That misses our mark of 10%.", "A harder search from other starts, begun on another potential, was made for 24 random cases of this sort. It changed none of 31 barriers by over 0.03 eV, and 2 more had a value in only one of the searches. Rearranged structures are only met by chance, and it met one over 0.1 eV below the usual search's lowest in 1 of those cases. In one its lowest site was 1.6 eV (20%) higher.", "In 15 random cases on flat metals, two more layers with a finer k-mesh and more vacuum changed barriers by a mean of 0.01 eV (2% of their mean size) and at most 0.03 eV, and adsorption energies by a mean of 0.04 eV (1% or less of their mean size) and at most 0.14 eV. In 1 case the larger cell gave no barrier. In one more the two cells' lowest sites were unlike structures, 2.8 eV apart.", "In 11 random cases on flat metals, a wider cell changed barriers by a mean of 0.01 eV (3% of their mean size) and at most 0.07 eV, and adsorption energies by a mean of 0.04 eV (1% of their mean size) and at most 0.11 eV. In one more the two cells' lowest sites were unlike structures, 1.1 eV apart."], "meanings": "An adsorption energy is from the clean slab and the free atom, and is negative where the atom binds. A barrier for hopping is the highest saddle on the lowest route that was found from the adatom's lowest site to a copy of it, less that site's energy. A structure counts as rearranged, and not as a site, if an atom of the slab has left its place, or if the adatom lies over 2 Å below where it would touch the slab from above (by covalent radii).", "energies_eV": {"barrier for hopping, in the easiest direction": {"r²SCAN+rVV10": 0.557, "PBEsol": 0.722, "RPBE": 0.611}, "adsorption energy": {"r²SCAN+rVV10": -4.329, "PBEsol": -5.252, "RPBE": -3.997}}, "agreement_between_methods": ["The barrier for hopping spans 0.165 eV among these 3 methods, or 26% of their mean size.", "The adsorption energy spans 1.255 eV among these 3 methods, or 28% of their mean size.", "They agree on the sign of each energy that more than one of them gives."], "rates_per_second": {"about": "At 25, 100, 250 and 400 °C, for crossing one copy of that saddle from the site that its barrier counts from, by transition-state theory with no tunnelling or recrossing. Every method takes r²SCAN+rVV10's prefactors, which treat the adatom alone, on a held slab, as a quantum harmonic oscillator. The prefactors haven't been checked against measurements, and an error of 0.1 eV in a barrier changes a rate 49-fold at 25 °C and 5.6-fold at 400 °C.", "hopping, in the easiest direction": {"prefactor": "2.4e12, 2.4e12, 2.4e12, 2.4e12 (from vibrations of 2.1, 4.1 and 5.4 THz at the site, and 3.5 and 5.4 THz across the saddle)", "r²SCAN+rVV10": "9.3e2, 7.2e4, 1.0e7, 1.6e8", "PBEsol": "1.5e0, 4.3e2, 2.7e5, 9.5e6", "RPBE": "1.1e2, 1.4e4, 3.1e6, 6.4e7", "fastest_over_slowest": "6.2e2, 1.7e2, 39, 17"}}, "routes_in_r²SCAN+rVV10": {"barrier for hopping, in the easiest direction": "Routes of this height span the whole plane. On the corrected potential one of them has 2 moves, of 2.5 and 2.9 Å, and advances by (-1.8, 5.1) Å."}, "sites_and_saddles_in_r²SCAN+rVV10": {"lowest site": {"place": "a long bridge (the lattice's own site)", "nearest_neighbours_A": "2 Mo at 2.42, 1 Mo at 2.69, 1 Ta at 2.88", "height_over_the_clean_slab's_outermost_atom_A": 1.73, "most_displaced_atom_of_the_slab": "Ta, by 0.07 Å", "adatom's_Bader_charge_e": -0.28, "adatom's_Hirshfeld_moment_muB": 2.01, "cell's_moment_muB": 2.0, "change_in_the_work_function_eV": -0.23, "atoms_around_the_adatom_A": "Co 0.00 0.00 0.00; Mo -1.06 -1.21 -1.80; Mo 0.79 1.41 -1.80; Mo 1.68 -1.18 -1.74; Ta -1.91 1.35 -1.67; Mo -0.14 0.10 -3.95; Ta -0.12 -3.76 -1.71; Ta 3.50 1.37 -1.71"}, "saddle of the hop": {"energy_over_the_lowest_site_eV": 0.557, "place": "a short bridge", "nearest_neighbours_A": "1 Mo at 2.38, 1 Ta at 2.50", "height_over_the_clean_slab's_outermost_atom_A": 1.94, "most_displaced_atom_of_the_slab": "Mo, by 0.05 Å", "adatom's_Bader_charge_e": -0.2, "adatom's_Hirshfeld_moment_muB": 2.0, "cell's_moment_muB": 2.03, "change_in_the_work_function_eV": -0.31, "adatom's_rough_share_of_the_motion_along_the_path": 0.98, "atoms_around_the_adatom_A": "Co 0.00 0.00 0.00; Mo -0.43 1.15 -2.04; Ta 0.50 -1.48 -1.96; Mo 2.28 1.10 -1.97; Mo -2.21 -1.42 -1.97; Mo -3.13 1.13 -1.99; Mo 3.22 -1.45 -1.99"}, "other site 1": {"energy_over_the_lowest_site_eV": 0.126, "place": "a long bridge (the lattice's own site)", "nearest_neighbours_A": "1 Mo at 2.36, 1 Ta at 2.45", "height_over_the_clean_slab's_outermost_atom_A": 1.75, "most_displaced_atom_of_the_slab": "Mo, by 0.07 Å", "adatom's_Bader_charge_e": -0.33, "adatom's_Hirshfeld_moment_muB": 1.88, "cell's_moment_muB": 1.92, "change_in_the_work_function_eV": -0.23, "atoms_around_the_adatom_A": "Co 0.00 0.00 0.00; Mo -0.89 -1.20 -1.83; Ta 0.97 1.43 -1.74; Mo 1.84 -1.14 -1.76; Mo -1.75 1.39 -1.76; Mo 0.04 0.11 -3.99; Mo 0.05 -3.73 -1.82; Mo -3.59 -1.16 -1.81"}}, "clean_surface": {"work_function_eV": {"r²SCAN+rVV10": 4.79, "PBEsol": 4.74, "RPBE": 4.47}, "top_layer's_d_band_centre_from_the_Fermi_level_eV": {"r²SCAN+rVV10": {"Mo": -0.1, "Ta": 0.83}}}, "free_atom": {"moment_muB": {"r²SCAN+rVV10": 3.0, "PBEsol": 3.0, "RPBE": 3.0}}, "notes_on_the_results": {"doubts": ["The methods give the adatom unlike spins at its lowest site, with 2.0 μB in r²SCAN+rVV10, 0.8 μB in PBEsol and 1.4 μB in RPBE."]}, "run_times": ["r²SCAN+rVV10 relaxation of a bulk metal in the DFT code (1 atoms): 9 s on 8 vCPUs (AMD EPYC).", "r²SCAN+rVV10 relaxation of a clean slab (64 atoms): 517 s on 16 vCPUs (AMD EPYC).", "search for sites and paths on the learned potential PET-OMat-S v1.0.0 (65 atoms): 228 s on 8 vCPUs (Intel Xeon).", "r²SCAN+rVV10 single points that steer the search in the DFT code, 6 runs (65 atoms): 147 to 1,016 s each on 16 vCPUs (AMD EPYC, AMD EPYC 9755, Intel Xeon).", "search for sites and paths on the learned potential PET-OMat-S v1.0.0, corrected to the DFT points so far, 3 runs (65 atoms): 175 to 346 s each on 8 vCPUs (AMD EPYC).", "r²SCAN+rVV10 points that settle a minimum, and its search for lower states, in the DFT code, 2 runs (65 atoms): 599 to 993 s each on 16 vCPUs (AMD EPYC, Intel Xeon).", "r²SCAN+rVV10 points that settle a saddle, and its search for lower states, in the DFT code (65 atoms): 3,113 s on 16 vCPUs (Intel Xeon).", "r²SCAN+rVV10 single point of a clean slab, with the search for lower states, in the DFT code (64 atoms): 545 s on 16 vCPUs (AMD EPYC).", "r²SCAN+rVV10 states of a free atom in the DFT code (1 atoms): 152 s on 8 vCPUs (AMD EPYC).", "r²SCAN+rVV10 single points for the adatom's vibrations in the DFT code, 2 runs (65 atoms): 1,252 to 1,982 s each on 16 vCPUs (Intel Xeon).", "PBEsol relaxation of a bulk metal in the DFT code (1 atoms): 7 s on 8 vCPUs (AMD EPYC).", "PBEsol relaxation of a clean slab, 2 runs (64 atoms): 25 to 309 s each on 16 vCPUs (AMD EPYC).", "PBEsol single point of a clean slab, with the search for lower states, in the DFT code (64 atoms): 247 s on 16 vCPUs (AMD EPYC).", "PBEsol states of a free atom in the DFT code (1 atoms): 26 s on 8 vCPUs (AMD EPYC).", "PBEsol points that settle a minimum, and its search for lower states, in the DFT code, 2 runs (65 atoms): 569 to 609 s each on 16 vCPUs (AMD EPYC).", "PBEsol points that settle a saddle, and its search for lower states, in the DFT code (65 atoms): 565 s on 16 vCPUs (Intel Xeon).", "RPBE relaxation of a bulk metal in the DFT code (1 atoms): 7 s on 8 vCPUs (AMD EPYC).", "RPBE relaxation of a clean slab, 2 runs (64 atoms): 34 to 321 s each on 16 vCPUs (AMD EPYC).", "RPBE single point of a clean slab, with the search for lower states, in the DFT code (64 atoms): 302 s on 16 vCPUs (AMD EPYC).", "RPBE states of a free atom in the DFT code (1 atoms): 30 s on 8 vCPUs (AMD EPYC).", "RPBE points that settle a minimum, and its search for lower states, in the DFT code, 2 runs (65 atoms): 417 to 524 s each on 16 vCPUs (AMD EPYC, Intel Xeon).", "RPBE points that settle a saddle, and its search for lower states, in the DFT code (65 atoms): 866 s on 16 vCPUs (Intel Xeon)."]}